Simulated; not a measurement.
{"material": "amorphous Y₀.₇La₀.₃O₁.₅ on GaN", "family": "amorphous insulators on GaN and silicon carbide", "design": {"channel": "GaN", "host": "Y", "guest": "La", "share": 0.3, "nitrogen": 0}, "what": "one cell of amorphous Y₀.₇La₀.₃O₁.₅", "formula": "La12Y28O60", "method": "Quenched from the melt with the learned potential PET-MAD, which also gave the vibrations, and relaxed with its cell in r²SCAN (our DFT code). The gap with vibrations is from one snapshot, so its difference from the gap at rest is noisy. A gap is at Γ. It passes over one filled level for every 20 anions, and up to as many empty ones that are spread over fewer than ten atoms. The optical permittivity is from r²SCAN in VASP.", "check_against_measurements": {"summary": "Barriers for holes were compared with 18 photoemission values from three groups, mostly of simple oxides on GaN. A change of insulator within one group's values was 0.63 eV off, against 1.03 eV for predicting no change, but among the metal oxides alone it was hardly better than predicting no change. Barriers for electrons failed the same check (1.6 eV off, no better than no change), and oxynitrides, the interface's own dipole and the other properties are unchecked.", "properties": {"barrier for holes": {"bar": "missed, with an error in a change of 0.63 eV, where 0.5 was allowed and predicting no change gives 1.03", "least_change_taken_as_resolved": "0.65 eV"}}, "failed": {"barrier for electrons": "an error in a change of 1.63 eV, against a bar of 0.50 and 1.60 for predicting no change"}}, "known_limit": "Against 12 measured cases on GaN and SiC, ten of this method's conduction edges were within about 0.8 eV, as often high as low. MgO's was about 3 eV too low, and that of an oxide of Al and Ti 1.5 eV too high. So a change in the barrier for electrons between insulators was no better than predicting none.", "caveats": ["By our own rule, a cell is partly crystallised if its cations' strongest Bragg peak is over half a perfect crystal's. Glassy ones have 0.15 to 0.4 of it, and some lie between.", "The hybrid's gaps of these glasses can miss those of real films by about 2 eV either way. Silica's is 9.9 eV against a measured 8.9 (Afanas'ev and Stesmans, 2000), and MgO's barriers on GaN are 2.3 eV for holes and 0.1 for electrons, against a measured 1.2 and 2.8 (Supardan and colleagues, 2019)."], "quench_ps": 14.4, "partly_crystallised": false, "density_g_cm3": 5.34, "optical_permittivity_zz": 3.944, "gap_ev": {"r2scan": 3.925, "hse06": 4.901, "dielectric_dependent_pbe0": 5.669, "dielectric_dependent_pbe0_with_vibrations": 5.264}, "cations": {"La": {"anions_around": 6.417, "median_bond_angstrom": 2.463}, "Y": {"anions_around": 6.071, "median_bond_angstrom": 2.286}}, "largest_force_left_ev_angstrom": 0.052, "structure_from_learned_potential": {"lattice_angstrom": [[11.697, 0.0, 0.0], [0.0, 11.697, 0.0], [0.0, 0.0, 11.697]], "sites_fractional": [["O", 0.8591, 0.2696, 0.1933], ["La", 0.4155, 0.594, 0.4017], ["Y", 0.308, 0.0639, 0.47], ["La", 0.7826, 0.2304, 0.0141], ["O", 0.1663, 0.2473, 0.7637], ["O", 0.331, 0.9548, 0.0567], ["O", 0.8152, 0.9505, 0.3195], ["La", 0.893, 0.7558, 0.7573], ["La", 0.046, 0.3597, 0.1178], ["Y", 0.1471, 0.8609, 0.3482], ["O", 0.1209, 0.7411, 0.7302], ["O", 0.6029, 0.3597, 0.5746], ["Y", 0.2573, 0.8572, 0.8999], ["Y", 0.2599, 0.0736, 0.1894], ["O", 0.224, 0.5048, 0.739], ["O", 0.7869, 0.7737, 0.548], ["O", 0.9084, 0.6535, 0.9253], ["O", 0.0954, 0.9459, 0.8887], ["Y", 0.8736, 0.608, 0.1032], ["O", 0.8718, 0.0493, 0.0971], ["Y", 0.9791, 0.3348, 0.8048], ["La", 0.0648, 0.5879, 0.3389], ["O", 0.2867, 0.9751, 0.7492], ["O", 0.8304, 0.3785, 0.4805], ["O", 0.0922, 0.001, 0.221], ["Y", 0.8847, 0.9377, 0.507], ["O", 0.8911, 0.4004, 0.9758], ["Y", 0.935, 0.1062, 0.2708], ["O", 0.4126, 0.1854, 0.5752], ["Y", 0.5696, 0.3034, 0.7844], ["O", 0.5384, 0.4329, 0.2959], ["O", 0.2368, 0.6746, 0.9539], ["Y", 0.4637, 0.8462, 0.2016], ["O", 0.7053, 0.0007, 0.5371], ["O", 0.356, 0.4671, 0.0176], ["O", 0.7973, 0.7649, 0.1501], ["O", 0.2501, 0.6795, 0.5056], ["Y", 0.7481, 0.2166, 0.5636], ["O", 0.7149, 0.5075, 0.1179], ["O", 0.0632, 0.2518, 0.3041], ["O", 0.7097, 0.6513, 0.7524], ["Y", 0.4986, 0.2977, 0.433], ["Y", 0.4632, 0.0505, 0.6989], ["O", 0.5466, 0.5927, 0.931], ["Y", 0.3724, 0.5691, 0.848], ["O", 0.7678, 0.8549, 0.8838], ["La", 0.746, 0.3946, 0.2962], ["O", 0.5895, 0.9103, 0.7339], ["O", 0.3226, 0.9416, 0.3099], ["La", 0.7181, 0.5192, 0.596], ["O", 0.2021, 0.4577, 0.24], ["O", 0.9047, 0.1221, 0.4538], ["Y", 0.6521, 0.0245, 0.3521], ["O", 0.5543, 0.8565, 0.0214], ["O", 0.5661, 0.6413, 0.5142], ["O", 0.1053, 0.4457, 0.4848], ["O", 0.8727, 0.5637, 0.2938], ["O", 0.6845, 0.068, 0.9426], ["O", 0.9851, 0.7771, 0.399], ["Y", 0.1198, 0.5836, 0.6211], ["O", 0.7436, 0.3875, 0.7545], ["O", 0.0562, 0.5681, 0.1067], ["O", 0.3541, 0.4156, 0.4756], ["O", 0.5786, 0.015, 0.1807], ["O", 0.1652, 0.9463, 0.5237], ["Y", 0.2247, 0.3269, 0.3636], ["Y", 0.0002, 0.2823, 0.4956], ["Y", 0.2565, 0.5983, 0.125], ["Y", 0.0795, 0.5818, 0.8955], ["O", 0.4361, 0.652, 0.1937], ["La", 0.7804, 0.743, 0.3412], ["Y", 0.5284, 0.4944, 0.1006], ["O", 0.1159, 0.403, 0.9361], ["La", 0.2826, 0.2973, 0.9221], ["O", 0.6592, 0.2101, 0.3872], ["La", 0.5028, 0.0598, 0.0039], ["O", 0.9755, 0.5257, 0.7337], ["O", 0.6075, 0.3368, 0.9722], ["La", 0.0949, 0.063, 0.7107], ["Y", 0.5848, 0.7667, 0.8579], ["O", 0.1733, 0.1881, 0.0631], ["Y", 0.7423, 0.9164, 0.0628], ["O", 0.2001, 0.7096, 0.263], ["O", 0.5835, 0.8408, 0.3557], ["O", 0.4241, 0.9275, 0.553], ["O", 0.3472, 0.1882, 0.3219], ["O", 0.4093, 0.3921, 0.774], ["O", 0.437, 0.1644, 0.8517], ["Y", 0.0367, 0.0575, 0.0134], ["O", 0.396, 0.7515, 0.7855], ["O", 0.9143, 0.9555, 0.6913], ["O", 0.9315, 0.2262, 0.6587], ["Y", 0.2799, 0.8189, 0.6291], ["Y", 0.7468, 0.0096, 0.772], ["La", 0.7389, 0.5127, 0.8987], ["O", 0.6407, 0.1503, 0.7079], ["Y", 0.5986, 0.8283, 0.5562], ["O", 0.1819, 0.209, 0.522], ["O", 0.9471, 0.1725, 0.9018], ["Y", 0.2858, 0.3355, 0.6388]]}, "structure_after_r2scan": {"lattice_angstrom": [[11.395, -0.185, -0.071], [-0.185, 11.553, 0.266], [-0.071, 0.266, 12.094]], "sites_fractional": [["O", 0.8766, 0.2869, 0.2074], ["La", 0.4749, 0.5892, 0.3739], ["Y", 0.3114, 0.0753, 0.4954], ["La", 0.7599, 0.2487, 0.049], ["O", 0.156, 0.2554, 0.7532], ["O", 0.3221, 0.9659, 0.0929], ["O", 0.8024, 0.9546, 0.3159], ["La", 0.8761, 0.7664, 0.7568], ["La", 0.0563, 0.3669, 0.1119], ["Y", 0.1527, 0.8653, 0.3718], ["O", 0.0862, 0.7312, 0.7287], ["O", 0.6242, 0.3403, 0.5645], ["Y", 0.2773, 0.8801, 0.9257], ["Y", 0.2425, 0.1003, 0.2149], ["O", 0.219, 0.524, 0.729], ["O", 0.788, 0.7687, 0.5524], ["O", 0.9036, 0.6405, 0.9138], ["O", 0.1012, 0.9449, 0.9058], ["Y", 0.8768, 0.6183, 0.0975], ["O", 0.8726, 0.0688, 0.1088], ["Y", 0.9695, 0.3217, 0.8093], ["La", 0.0874, 0.6017, 0.3399], ["O", 0.2772, 0.9578, 0.7539], ["O", 0.8448, 0.372, 0.4757], ["O", 0.0848, 0.9971, 0.2357], ["Y", 0.8868, 0.9316, 0.5051], ["O", 0.8861, 0.3751, 0.966], ["Y", 0.9382, 0.113, 0.2772], ["O", 0.419, 0.1999, 0.5988], ["Y", 0.5514, 0.2866, 0.7315], ["O", 0.5345, 0.4264, 0.2848], ["O", 0.2557, 0.6893, 0.9379], ["Y", 0.4116, 0.847, 0.2267], ["O", 0.6981, 0.9906, 0.5169], ["O", 0.3446, 0.4692, 0.014], ["O", 0.7938, 0.7634, 0.153], ["O", 0.202, 0.7067, 0.4965], ["Y", 0.7447, 0.1835, 0.5504], ["O", 0.7227, 0.4914, 0.1049], ["O", 0.1067, 0.2328, 0.274], ["O", 0.6996, 0.6537, 0.7481], ["Y", 0.502, 0.2945, 0.4308], ["Y", 0.4715, 0.0196, 0.7335], ["O", 0.5474, 0.5981, 0.9381], ["Y", 0.3808, 0.5748, 0.8356], ["O", 0.7658, 0.8634, 0.9127], ["La", 0.7524, 0.4094, 0.307], ["O", 0.6308, 0.906, 0.7295], ["O", 0.3218, 0.9652, 0.336], ["La", 0.7564, 0.4967, 0.6019], ["O", 0.2017, 0.4746, 0.2411], ["O", 0.9165, 0.1214, 0.4573], ["Y", 0.6298, 0.0058, 0.3473], ["O", 0.4701, 0.9168, 0.9058], ["O", 0.6697, 0.5698, 0.4252], ["O", 0.1133, 0.449, 0.4861], ["O", 0.8964, 0.5677, 0.2776], ["O", 0.681, 0.0799, 0.9645], ["O", 0.9783, 0.7829, 0.4003], ["Y", 0.0952, 0.5872, 0.6157], ["O", 0.7157, 0.3789, 0.7716], ["O", 0.0675, 0.58, 0.0797], ["O", 0.3723, 0.4287, 0.4727], ["O", 0.5732, 0.9628, 0.1718], ["O", 0.1588, 0.9545, 0.5357], ["Y", 0.2294, 0.3401, 0.3686], ["Y", 0.0027, 0.2791, 0.5208], ["Y", 0.2635, 0.6086, 0.1137], ["Y", 0.0861, 0.5921, 0.8847], ["O", 0.4439, 0.651, 0.1872], ["La", 0.7835, 0.7334, 0.3447], ["Y", 0.5237, 0.4744, 0.0986], ["O", 0.1106, 0.4063, 0.9228], ["La", 0.2826, 0.3007, 0.9117], ["O", 0.6523, 0.1938, 0.3774], ["La", 0.4907, 0.0891, 0.0184], ["O", 0.9468, 0.5023, 0.7089], ["O", 0.5561, 0.2936, 0.0474], ["La", 0.0912, 0.0526, 0.7296], ["Y", 0.5881, 0.7774, 0.8576], ["O", 0.1745, 0.1893, 0.0541], ["Y", 0.7444, 0.9293, 0.0859], ["O", 0.2285, 0.7393, 0.2505], ["O", 0.5541, 0.8104, 0.38], ["O", 0.4252, 0.9331, 0.5731], ["O", 0.354, 0.1999, 0.3444], ["O", 0.4092, 0.4022, 0.768], ["O", 0.4316, 0.1647, 0.8465], ["Y", 0.0369, 0.0546, 0.021], ["O", 0.431, 0.7296, 0.7303], ["O", 0.9077, 0.9603, 0.6879], ["O", 0.908, 0.2212, 0.6633], ["Y", 0.2736, 0.8137, 0.6368], ["Y", 0.7746, 0.0365, 0.8092], ["La", 0.7323, 0.5144, 0.8922], ["O", 0.6491, 0.1323, 0.7075], ["Y", 0.6019, 0.8285, 0.5751], ["O", 0.1879, 0.2225, 0.5215], ["O", 0.9434, 0.1355, 0.881], ["Y", 0.2806, 0.3546, 0.6322]]}, "run_times": ["r²SCAN and HSE06 on the channel's crystal in our DFT code (4 atoms): 11 s on 16 vCPUs (Intel Xeon).", "melt, quench and vibrations of the glass with PET-MAD, 6 runs (100 atoms): 832 to 2,597 s each on 4 vCPUs (AMD EPYC, Intel Xeon).", "r²SCAN relaxation of the glass in our DFT code, 6 runs (100 atoms): 227 to 1,230 s each on 16 vCPUs (AMD EPYC, Intel Xeon).", "levels of the glass in our DFT code, once with HSE06 and twice with dielectric-dependent PBE0, 6 runs (100 atoms): 257 to 432 s each on 16 vCPUs (AMD EPYC, Intel Xeon).", "melt and quench of the insulator on the channel with PET-MAD, 10 runs (277 atoms): 677 to 1,670 s each on 16 vCPUs (AMD EPYC, Intel Xeon).", "r²SCAN relaxation of the stack in our DFT code, 10 runs (367 atoms): 341 to 1,315 s each on 16 vCPUs (Intel Xeon)."]}